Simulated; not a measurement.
{"formula": "Ag3P2O7", "space_group": "Imma", "property": "band gap", "method": {"name": "HSE06, without phonons or spin–orbit coupling", "program": "dft", "known_error": "We have no test on such magnets, and in our tests on 44 magnetic insulators of 3d metals HSE06 missed the measured gap by 0.7 eV on average."}, "notes": ["Coordinates of k are in the reciprocal axes of the conventional cell.", "The remaining notes are on the crystal's structure and ground state.", "r²SCAN can choose the wrong magnetic order, or give one to a crystal that really has none."], "structure": {"cell": {"a": 8.686, "b": 14.099, "c": 5.568}, "sites": [["Ag", "4c", 0.25, 0.25, 0.25], ["Ag", "8f", 0.2075, 0, 0], ["P", "8h", 0, 0.1461, 0.6132], ["O", "4e", 0, 0.25, 0.7358], ["O", "8h", 0, 0.0754, 0.8156], ["O", "16j", 0.1473, 0.139, 0.4618]], "relaxed_in": "r²SCAN", "starting_structure": "a calculated one from the Open Quantum Materials Database"}, "values": {"band_gap_eV": 1.27, "gap_type": "direct", "valence_top_at": "zone-boundary point k = (0.5, 0, 0.5)", "conduction_bottom_at": "zone-boundary point k = (0.5, 0, 0.5)", "least_direct_gap_eV": 1.27, "sizes_of_the_largest_moments_within_atomic_spheres_μB": {"Ag": 0.51}}, "ground_state": {"method": "r²SCAN", "program": "dft", "energy_above_hull_meV_per_atom": 0, "band_gap_eV": 0.21, "magnetic_order": "antiferromagnetic"}, "notes_on_the_results": {"notes": ["The remaining notes are on the crystal's structure and ground state.", "The crystal's relaxation began in space group C2/c with 24 atoms in the primitive cell, and ended within 0.03 Å of the higher symmetry of space group Imma."]}, "run_times": {"this_property": ["HSE06 single point with band energies, 2 runs (24 atoms, 30 k-points, bands at 7 k-points, spin-polarised): 65 to 83 s each on 16 vCPUs (AMD EPYC)."]}}